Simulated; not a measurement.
{"guest": "P", "face": "C54-TiSi₂(131)", "about": "P in place of Ti, from the face inwards. That bears on whether it gathers at the face of a growing film of TiSi2, or is buried in it. The face was cut from the crystal with a = 4.81, b = 8.27, c = 8.54 Å, with Si and Ti outermost.", "method": "Plane-wave PAW DFT in VASP 6.6.1, with its usual datasets at 450 eV. rev-vdW-DF2 made the structures, from the proposals of the learned potential PET-MAD. RPBE, BEEF-vdW and r²SCAN+rVV10 are single points on those, with all lengths scaled to each one's own lattice. The face is an ideal one, in a small cell with no other defect, and energies are electronic unless they say otherwise. The slab is Ti20Si40, 9.8 Å thick with its lowest 18 atoms held, in a cell of 0.74 nm² by 23.3 Å. Its k-mesh is 3×2 shifted for structures and 4×4 shifted for energies, which are extrapolated from a Gaussian smearing of 0.2 eV, and have a dipole correction. The slab's runs have no spin, and each state was tested for a magnet from one start in rev-vdW-DF2. Against rev-vdW-DF2's, lengths are +0.7% in RPBE, -0.1% in BEEF-vdW, -0.4% in r²SCAN+rVV10. The guest is counted from PH3 less 3/2 H2, in the gas, and the atom that it replaces from solid Ti, which needn't be in equilibrium with this compound.", "search": "One Ti atom was replaced in each of 4 of its planes. At each site, PET-MAD relaxed 32 starts up to 1.5 Å off the site, and DFT the lowest one or two that stayed within 2.4 Å of it and left the other atoms on theirs. Any structure in which whole planes of the film had slid was set aside, even if lower, since these values are for the unfaulted film. The guest may be lower between the atoms, on top of the face, or where a neighbour has filled the site, none of which is sought here, and nor is any barrier.", "known_errors": ["Our check against measurements, mostly quoted ones, had only lone atoms in pure metals, with no halogen and only two on a lattice site. It added the interstitials' zero-point energies. For the deepest H's energy against the enthalpy of solution in the bulk, in 14 cases (H), rev-vdW-DF2 was off by a mean 0.11 eV (24% of their mean size), and by 21% in the changes between them, which met our mark. The first figure is 42% in RPBE, 52% in BEEF-vdW and 23% in r²SCAN+rVV10. For the face's state against the deepest, beside the enthalpy of segregation, in 15 cases (C, S, Si and H), rev-vdW-DF2 was off by a mean 0.29 eV (23% of their mean size), and by 56% in the changes between them, which missed our mark. The first figure is 25% in RPBE, 25% in BEEF-vdW and 30% in r²SCAN+rVV10. Those on a lattice site were off by 0.70 eV (50%) and 0.75 eV (79%), against measurements that we had marked beforehand as weak.", "In random samples, the differences between a case's states and tops moved by a mean 0.01 eV (1% of their mean size) and at most 0.10 eV, in 174 cases, with two more k-points each way in rev-vdW-DF2. Lone atoms' formation energies then moved by a mean 0.01 eV (1% of their mean size) and at most 0.14 eV, in 171 cases. The Bader charges' grid wasn't tested.", "Our DFT code, a second code with its own datasets, differed on the energies between states and tops by a mean 0.02 eV (1% of their mean size) and at most 0.14 eV, in 122 cases, and in r²SCAN+rVV10 by a mean 0.02 eV (1% of their mean size) and at most 0.15 eV, in 122 cases. It didn't repeat the formation energies.", "On lattice sites, a larger slab moved those differences in rev-vdW-DF2 by a mean 0.11 eV (13% of their mean size) and at most 0.53 eV, in 18 cases, and the formation energies by a mean 0.09 eV (5% of their mean size) and at most 0.59 eV, in 20 cases.", "Between the atoms, a larger slab moved those differences in rev-vdW-DF2 by a mean 0.08 eV (4% of their mean size) and at most 0.37 eV, in 9 cases, and the formation energies by a mean 0.05 eV (4% of their mean size) and at most 0.20 eV, in 9 cases.", "With three times the starts, on the same potential, 1 of 119 states and 1 of 15 tops were new or over 0.05 eV lower."], "sites": [{"site_under_the_outermost_atoms_Å": 0.0, "the_guest_lies": "in the site", "formation_energy_eV": {"rev-vdW-DF2": 0.78, "RPBE": 1.26, "BEEF-vdW": 1.03, "r²SCAN+rVV10": 1.16, "range": "0.48 eV, 45% of their mean size", "signs": "agree"}, "energy_over_that_at_4.6_Å_eV": {"rev-vdW-DF2": -2.52, "RPBE": -2.47, "BEEF-vdW": -2.58, "r²SCAN+rVV10": -2.72, "range": "0.25 eV, 10% of their mean size", "signs": "agree"}, "in_rev-vdW-DF2": {"move_off_the_site_Å": 0.64, "height_over_the_clean_face's_outermost_atoms_Å": -0.27, "nearest_neighbours_Å": {"Si": [2.26, 2.32, 2.63], "Ti": [2.69]}, "bader_charge_e": -0.99, "largest_move_of_a_film_atom_Å": 0.41, "it_and_its_neighbours_Å": "P 0.00 0.00 -0.27; Si 1.51 -1.68 -0.32; Si -1.75 -1.49 -0.57; Si 1.23 1.15 -2.30; Ti -0.24 -0.88 -2.80"}}, {"site_under_the_outermost_atoms_Å": 0.6, "the_guest_lies": "beside or over the vacancy, rather than in it", "formation_energy_eV": {"rev-vdW-DF2": 1.81, "RPBE": 2.25, "BEEF-vdW": 2.05, "r²SCAN+rVV10": 2.28, "range": "0.47 eV, 22% of their mean size", "signs": "agree"}, "energy_over_that_at_4.6_Å_eV": {"rev-vdW-DF2": -1.49, "RPBE": -1.48, "BEEF-vdW": -1.56, "r²SCAN+rVV10": -1.59, "range": "0.11 eV, 7% of their mean size", "signs": "agree"}, "in_rev-vdW-DF2": {"move_off_the_site_Å": 1.11, "height_over_the_clean_face's_outermost_atoms_Å": -0.1, "nearest_neighbours_Å": {"Si": [2.19, 2.21, 2.46]}, "bader_charge_e": -1.34, "largest_move_of_a_film_atom_Å": 0.97, "it_and_its_neighbours_Å": "P 0.00 0.00 -0.10; Si 1.71 1.33 0.18; Si -1.62 1.49 0.08; Si -0.30 -2.44 -0.22"}}, {"site_under_the_outermost_atoms_Å": 2.8, "the_guest_lies": "beside or over the vacancy, rather than in it", "formation_energy_eV": {"rev-vdW-DF2": 3.0, "RPBE": 3.46, "BEEF-vdW": 3.37, "r²SCAN+rVV10": 3.58, "range": "0.58 eV, 17% of their mean size", "signs": "agree"}, "energy_over_that_at_4.6_Å_eV": {"rev-vdW-DF2": -0.3, "RPBE": -0.27, "BEEF-vdW": -0.24, "r²SCAN+rVV10": -0.3, "range": "0.06 eV, 22% of their mean size", "signs": "agree"}, "in_rev-vdW-DF2": {"move_off_the_site_Å": 1.44, "height_over_the_clean_face's_outermost_atoms_Å": -1.62, "nearest_neighbours_Å": {"Si": [2.32, 2.42, 2.65, 2.65, 2.73], "Ti": [2.34, 2.4]}, "bader_charge_e": -1.02, "largest_move_of_a_film_atom_Å": 1.0, "it_and_its_neighbours_Å": "P 0.00 0.00 -1.62; Si 1.13 -0.41 0.37; Ti -0.59 1.74 -0.16; Ti 1.39 -1.86 -2.21; Si -1.40 -1.86 -2.27; Si 0.73 2.43 -2.39; Si 2.29 0.43 -2.89; Si -2.16 -0.25 0.03"}}, {"site_under_the_outermost_atoms_Å": 4.6, "the_guest_lies": "in the site", "formation_energy_eV": {"rev-vdW-DF2": 3.3, "RPBE": 3.73, "BEEF-vdW": 3.61, "r²SCAN+rVV10": 3.88, "range": "0.58 eV, 16% of their mean size", "signs": "agree"}, "in_rev-vdW-DF2": {"move_off_the_site_Å": 0.73, "height_over_the_clean_face's_outermost_atoms_Å": -4.39, "nearest_neighbours_Å": {"Si": [2.23, 2.24]}, "bader_charge_e": -1.14, "largest_move_of_a_film_atom_Å": 0.27, "it_and_its_neighbours_Å": "P 0.00 0.00 -4.39; Si 0.71 1.90 -5.32; Si -0.71 1.13 -2.60"}}], "doubts": ["Some of these results are doubtful; see the notes after them."], "notes_on_the_results": {"doubts": ["The state at 0.0 Å isn't the lowest that was found. A structure with the guest over 2.4 Å from the site lies 0.28 eV lower, in rev-vdW-DF2 on the structures' mesh, and such structures weren't sought for themselves.", "The state at 0.6 Å may be a magnet, as its test with spin gave no usable energy.", "The state at 0.6 Å isn't the lowest that was found. A structure with the guest over 2.4 Å from the site lies 0.35 eV lower, in rev-vdW-DF2 on the structures' mesh, and such structures weren't sought for themselves.", "The state at 2.8 Å isn't the lowest that was found. A structure with one of the film's atoms moved by over 1.5 Å lies 0.37 eV lower, in rev-vdW-DF2 on the structures' mesh, and such structures weren't sought for themselves."]}, "run_times": ["rev-vdW-DF2 single points on a crystal at several volumes in VASP, 2 runs (2 to 6 atoms): 539 to 784 s each on 16 vCPUs (AMD EPYC).", "RPBE single points on a crystal at several volumes in VASP, 2 runs (2 to 6 atoms): 63 to 281 s each on 16 vCPUs (AMD EPYC).", "BEEF-vdW single points on a crystal at several volumes in VASP, 2 runs (2 to 6 atoms): 542 to 917 s each on 16 vCPUs (AMD EPYC).", "r²SCAN+rVV10 single points on a crystal at several volumes in VASP, 2 runs (2 to 6 atoms): 160 to 1,004 s each on 16 vCPUs (AMD EPYC).", "a search with the learned potential PET-MAD, 5 runs (60 atoms): 56 to 101 s each on 16 vCPUs (AMD EPYC).", "rev-vdW-DF2 relaxation of a slab in VASP, with the learned potential PET-MAD choosing the steps, 13 runs (60 atoms): 464 to 2,848 s each on 16 vCPUs (AMD EPYC, Intel Xeon).", "rev-vdW-DF2 single point on a slab in VASP, with Bader's charges by critic2, 7 runs (60 atoms): 597 to 2,224 s each on 16 vCPUs (AMD EPYC, Intel Xeon).", "RPBE, BEEF-vdW and r²SCAN+rVV10 single points on a slab in VASP, 5 runs (60 atoms): 2,307 to 4,126 s each on 16 vCPUs (AMD EPYC).", "rev-vdW-DF2 test for spin in VASP, 5 runs (60 atoms): 1,197 to 5,214 s each on 16 vCPUs (AMD EPYC, Intel Xeon).", "rev-vdW-DF2 relaxation of a molecule, and its single points in four functionals, in VASP, 2 runs (2 to 4 atoms): 132 to 197 s each on 16 vCPUs (AMD EPYC)."]}